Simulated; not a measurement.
{"formula": "YZnGe", "space_group": "P6_3/mmc", "property": "vacancy", "of": {"defect": "Y vacancy", "site": ["Y", "2b", 0, 0, 0.25], "charge": 0}, "method": {"name": "r²SCAN supercell, relaxed in a fixed cell", "program": "dft", "known_error": "In 25 pure metals the vacancy's energy was 0.3 eV from the measured one on average and up to 1.1 eV off; no alloy or metallic compound was checked, and of magnetic compounds only two oxides, whose O vacancies were 0.3 and 0.9 eV too high."}, "notes": ["It is in a supercell of 84 atoms that repeats every 11.1 Å.", "Its cell was run without spin, so no moment was looked for.", "In the compound the chemical potential of Y is at most its element's, and wherever it is lower, the vacancy costs less by as much.", "An element's sites are numbered in the order in which the structure lists them."], "caution": "The crystal's structure or ground state is in some doubt; see the notes after the results.", "structure": {"cell": {"a": 4.189, "c": 15.889}, "sites": [["Y", "2a", 0, 0, 0], ["Y", "2b", 0, 0, 0.25], ["Zn", "4f", "1/3", "2/3", 0.1464], ["Ge", "4f", "1/3", "2/3", 0.6146]], "relaxed_in": "r²SCAN", "starting_structure": "a calculated one from the Materials Project"}, "values": {"formation_energy_with_its_atom_put_in_its_element_eV": 2.92, "the_same_with_no_atom_moved_eV": 3.89, "element_as": "hcp Y (space group P6_3/mmc, ferromagnetic in r²SCAN, unlike the real metal; the moments lower that metal by about 40 meV per Y atom)", "change_of_net_moment_muB": null}, "ground_state": {"method": "r²SCAN", "program": "dft", "energy_above_hull_meV_per_atom": 0, "magnetic_order": "none"}, "notes_on_the_results": {"notes": ["Of the sites that DFT relaxed, the cheapest is Y2.", "Relaxing moves the nearest atoms: 6 Zn by 0.38 Å inwards; 6 Ge by 0.05 Å outwards. The distances that shorten by 0.4 Å or more, to under 3.6 Å, are 3 Zn–Zn from 3.29 to 2.68 Å.", "A learned potential (PET-OMat) gave DFT its first guesses, and found no other low minimum by pushing the atoms around this vacancy. From the undistorted crystal, DFT reached the same energy. Also relaxed: Y1, 0.96 eV higher (its largest move is Zn's 0.14 Å). That comparison is only on the relaxation's coarser k-points.", "The remaining notes are on the crystal's structure and ground state.", "Learned potentials relaxed some other structures of this formula and put them higher, and DFT didn't calculate them, so one may still be lower."]}, "run_times": {"this_property": ["The learned potential PET-OMat, relaxations of a supercell with a vacancy (83 atoms, 2 defect positions): 40 s on 16 vCPUs (AMD EPYC).", "r²SCAN relaxation in a fixed cell, 4 runs (18 k-points): from 49 s (83 atoms, 4 steps) to 75 s (83 atoms, 6 steps) on 16 vCPUs (AMD EPYC), summing to 4.1 min.", "r²SCAN single point, 2 runs (12 atoms): 11 s (126 k-points) and 33 s (756 k-points) on 4 vCPUs (AMD EPYC).", "r²SCAN single point, 3 runs (83 atoms): from 36 s (18 k-points) to 2.2 min (108 k-points) on 16 vCPUs (AMD EPYC), summing to 3.4 min.", "Together these used 2.2 vCPU-hours.", "Its runs, timed or not, include those on the perfect crystal, but not any shared ones behind its element's energy."]}}